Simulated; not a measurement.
{"formula": "Tl2Cu3RhF12", "space_group": "C2/m", "property": "orbital make-up of the electronic states", "method": {"name": "r²SCAN+U (U = 3 eV on Cu), with Löwdin's projections of the states", "program": "our DFT code", "known_error": "In our tests on eleven compounds of Cr to Ni, VASP's U, which acts on other orbitals than our DFT code's, gave the d states 1 to 9 points more of the valence edge, in one made the lowest empty state another band's, and moved the d states' centre up by up to 0.4 eV and the anion's p down by up to 0.6 in the five where those were compared, while another choice of orbitals often changes a share by 10 to 60% of itself."}, "notes": ["Our DFT code projects the states on free atoms' orbitals, made orthogonal by Löwdin's method, and our own script averages over energy, so counts and shares are approximate.", "A shell's centre is the mean energy of the middle 80% of its filled states, over all its element's atoms, and its marks are the means around their 10% and 90% points. Its count includes its share of the bonds, so a formally empty shell has one too.", "What a shell has below the lowest energy that is counted, as in the 2s bands of N, O and F, is left out, so its count can be short.", "Energies are from the valence-band top, and states are counted down to −12 eV, or −17 for Tl 6s. A shell may have gaps between its marks, so its centre is a mean and needn't be a level. Weight in a distant band can pull a mark far out, and the centre too.", "The U lowers the filled states of the shell that it acts on and raises the empty ones, so these figures depend on its size.", "The shares of the highest filled and the lowest empty state are means over any states that are degenerate with them. Those within 0.3 eV can differ, since a flatter band nearby can outweigh that state.", "The rest of the states lies in shells that aren't named, such as most elements' outer s, or in no orbital, as between the atoms. Most metals' empty p shells aren't projected on, so their neighbours' counts and shares take in part of that weight.", "These states are calculated without spin–orbit coupling, which would split Tl 6p.", "The remaining notes are on the crystal's structure and ground state.", "The magnetic orders were compared without spin–orbit coupling, which is strong on Rh, and can change which is lowest.", "r²SCAN+U can choose the wrong magnetic order, or give one to a crystal that really has none.", "Where Cu is beyond divalent, the gap and the moments can be false: r²SCAN with a U gave both to LaCuO₃, whose films are paramagnetic metals (Wang et al., arXiv:2504.07369, 2025)."], "caution": "The crystal's structure or ground state is in some doubt; see the notes after the results.", "values": {"filled_shells": {"Tl 6s": {"electrons_per_atom": 1.9, "centre_eV": -2.79, "lower_mark_eV": -5.1, "upper_mark_eV": -1.5}, "Tl 6p": {"electrons_per_atom": 0.3, "centre_eV": -3.43, "lower_mark_eV": -5.6, "upper_mark_eV": -1.3}, "Cu 3d": {"electrons_per_atom": 9.1, "centre_eV": -3.31, "lower_mark_eV": -5.9, "upper_mark_eV": -1.4}, "Rh 4d": {"electrons_per_atom": 6.6, "centre_eV": -3.28, "lower_mark_eV": -6.5, "upper_mark_eV": -0.1}, "F 2p": {"electrons_per_atom": 5.6, "centre_eV": -3.73, "lower_mark_eV": -6.0, "upper_mark_eV": -1.7}}, "shares_within_0.3_eV_of_the_valence_band_top_percent": {"Rh 4d": 56, "F 2p": 36, "Cu 3d": 5, "Tl 6p": 1, "Tl 6s": 1, "the rest": 1}, "shares_within_0.3_eV_of_the_conduction_band_bottom_percent": {"Rh 4d": 67, "F 2p": 30, "Tl 6p": 1, "Cu 3d": 1, "the rest": 1}, "shares_of_the_highest_filled_state_percent": {"Rh 4d": 49, "F 2p": 37, "Cu 3d": 10, "Tl 6s": 1, "Tl 6p": 1, "the rest": 1}, "shares_of_the_lowest_empty_state_percent": {"Rh 4d": 70, "F 2p": 27, "Tl 6p": 2, "the rest": 1}}, "structure": {"cell": {"a": 12.157, "b": 7.09, "c": 7.796, "beta": 122.4}, "sites": [["Tl", "4i", 0.3619, 0, 0.697], ["Cu", "2a", 0, 0, 0], ["Cu", "4e", 0.25, 0.25, 0], ["Rh", "2c", 0, 0, 0.5], ["F", "4i", 0.077, 0, 0.3353], ["F", "4i", 0.3188, 0, 0.0479], ["F", "8j", 0.1242, 0.1894, 0.6596], ["F", "8j", 0.1243, 0.1951, 0.0664]], "relaxed_in": "r²SCAN+U (U = 3 eV on Cu)", "starting_structure": "a calculated one from the Alexandria database"}, "ground_state": {"method": "r²SCAN+U", "program": "our DFT code", "energy_above_hull_meV_per_atom": 26, "magnetic_order": "ferrimagnetic"}, "notes_on_the_results": {"notes": ["The remaining notes are on the crystal's structure and ground state.", "The crystal's relaxation began in space group R-3m with 18 atoms in the primitive cell, and didn't keep that symmetry.", "The electrons with a U may settle in several states, and this is the lowest that a search found in this cell.", "The crystal has moments on Rh, which has no U, and in our tests on such compounds the gap in r²SCAN+U was typically a third of HSE06's."]}, "run_times": {"this_property": ["Our DFT code, r²SCAN+U single point with density of states (18 atoms, 6×6×6 k-mesh, 11×11×11 k-mesh for the density of states, spin-polarised): 3.7 min on 16 vCPUs (Intel Xeon)."]}}